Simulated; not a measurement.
{"formula": "La2Rh6B", "space_group": "Fm-3m", "property": "relaxed structure and formation energy", "method": {"name": "r²SCAN", "program": "dft", "known_error": "On alloys and other crystals with few anions or none in our tests, it missed measured formation enthalpies by 0.05 eV per atom and volumes by 1.5% on average. Its competing phases and elements may have used any of our builds. Put on one zero, their energies agreed within 0.13 meV per atom in nine of ten, but about one magnetic run in fifty ended in another state."}, "notes": ["A learned potential took the relaxation's first steps, and DFT finished it. No distortion of lower symmetry was looked for, except any that an order of spins or orbitals brings, so the crystal may be unstable against one.", "The hull is built from a list of measured and predicted phases of these elements, in the same method. Most of those were relaxed by a learned potential and then loosely by DFT, which in a few left the potential's cell as it was.", "In our tests the cohesive energies of 22 transition metals missed by 0.4 eV per atom on average, and a compound carries its elements' errors in proportion.", "The states at the Fermi level are averaged over about 0.1 eV.", "The formation energy is relative to double hcp La, fcc Rh and α-rhombohedral B.", "Our list of phases has no other structure of this formula, so none was compared."], "structure": {"cell": {"a": 8.351}, "sites": [["La", "8c", 0.25, 0.25, 0.25], ["Rh", "24e", 0.2559, 0, 0], ["B", "4a", 0, 0, 0]], "relaxed_in": "r²SCAN", "before_relaxation": {"source": "a calculated one from the Alexandria database", "space_group": "Fm-3m", "cell": {"a": 8.409}, "sites": [["La", "8c", 0.25, 0.25, 0.25], ["Rh", "24e", 0.2558, 0, 0], ["B", "4a", 0, 0, 0]]}}, "values": {"formation_energy_eV_per_atom": -0.618, "energy_above_hull_meV_per_atom": 34, "cohesive_energy_eV_per_atom": 5.81, "band_gap_eV": 0.0, "states_at_fermi_level_per_eV_per_atom": 0.81, "unenhanced_sommerfeld_coefficient_mJ_per_K2_per_mol_of_atoms": 1.92, "density_g_per_cm3": 10.33, "volume_Å3_per_atom": 16.18, "magnetic_order": "none", "dimensions_of_bonding": 3, "is_polar": false, "nearest_neighbours_Å": {"Rh–B": 2.14, "La–Rh": 2.95}, "neighbours": {"La": "12 Rh at 2.95 Å [cuboctahedron]", "Rh": "1 B at 2.14 Å, 8 Rh (4 at 2.88 and 4 at 3.02 Å) and 4 La at 2.95 Å", "B": "6 Rh at 2.14 Å [BRh₆ octahedron]"}, "lowest_mixture_of_other_formulas": [{"formula": "LaRh3B", "space_group": "Pm-3m", "share_of_atoms": 0.556, "formation_energy_eV_per_atom": -0.733, "structure_is_from": "the Materials Project"}, {"formula": "LaRh3", "space_group": "P6_3/mmc", "share_of_atoms": 0.444, "formation_energy_eV_per_atom": -0.553, "structure_is_from": "the Materials Project"}], "energy_above_that_mixture_meV_per_atom": 34}, "notes_on_the_results": {"notes": ["The relaxed crystal is itself among the listed phases, one from Alexandria.", "No lower state came from starting with parallel or opposed spins."]}, "run_times": {"relaxation_and_ground_state": ["The learned potential PET-MAD, first guess at the structure, which DFT may not use (9 atoms): 10 s on 4 vCPUs (Intel Xeon).", "r²SCAN single point, 16 runs: from 7 s (9 atoms, 6×6×6 k-mesh, spin-polarised, light settings) to 23 s (18 atoms, 108 k-points, spin-polarised, light settings) on 4 vCPUs (AMD EPYC), summing to 3.3 min.", "r²SCAN relaxation (9 atoms, 7×7×7 k-mesh, 4 steps): 8 s on 4 vCPUs (AMD EPYC).", "r²SCAN single point with band energies (9 atoms, 7×7×7 k-mesh, bands at 68 k-points): 14 s on 4 vCPUs (AMD EPYC).", "Together these used 15 vCPU-minutes."]}}